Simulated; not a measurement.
{"formula": "PbI2", "space_group": "P3m1", "property": "electric field gradients and quadrupole couplings", "method": {"name": "r²SCAN+rVV10", "program": "dft", "known_error": "In our tests on 74 crystals, 83 quadrupole couplings of various elements lay typically 10% from the measured ones, and within 25% four times in five, though small ones can be far off."}, "notes": ["The gradients are for atoms at rest. Vzz is the tensor's principal value of largest size. A coupling is the size of eQVzz/h, for the isotope's tabulated quadrupole moment Q (Stone, IAEA, INDC(NDS)-0833, 2021). A site's number counts its element's sites in the structure's order.", "Spin–orbit coupling is left out, which can move the gradients at and beside Pb and I. In our tests it moved some heavy elements' by next to nothing, and Bi's in Bi₂Se₃ by over half.", "The remaining notes are on the crystal's structure and ground state.", "Without spin–orbit coupling, the gap in r²SCAN+rVV10 of a halide of Tl or Pb is typically about 10% too narrow.", "With spin–orbit coupling a gap in r²SCAN+rVV10 is usually too narrow, so it needn't be nearer the real one than the gap without."], "structure": {"cell": {"a": 4.561, "c": 35.275}, "sites": [["Pb", "1a", 0, 0, 0], ["Pb", "1a", 0, 0, 0.1998], ["Pb", "1a", 0, 0, 0.3997], ["Pb", "1a", 0, 0, 0.5995], ["Pb", "1b", "1/3", "2/3", 0.7997], ["I", "1a", 0, 0, 0.7464], ["I", "1b", "1/3", "2/3", 0.1465], ["I", "1b", "1/3", "2/3", 0.3463], ["I", "1b", "1/3", "2/3", 0.5462], ["I", "1b", "1/3", "2/3", 0.9467], ["I", "1c", "2/3", "1/3", 0.0533], ["I", "1c", "2/3", "1/3", 0.2532], ["I", "1c", "2/3", "1/3", 0.453], ["I", "1c", "2/3", "1/3", 0.6528], ["I", "1c", "2/3", "1/3", 0.8531]], "relaxed_in": "r²SCAN+rVV10", "starting_structure": "a calculated one from the Materials Project"}, "values": {"sites": {"Pb1": {"Vzz_1e21_V_per_m2": 1.55, "asymmetry": 0.0}, "Pb2": {"Vzz_1e21_V_per_m2": 1.53, "asymmetry": 0.0}, "Pb3": {"Vzz_1e21_V_per_m2": 1.53, "asymmetry": 0.0}, "Pb4": {"Vzz_1e21_V_per_m2": 1.54, "asymmetry": 0.0}, "Pb5": {"Vzz_1e21_V_per_m2": 1.56, "asymmetry": 0.0}, "I1": {"Vzz_1e21_V_per_m2": 1.14, "asymmetry": 0.0, "Vzz_axis": "along c", "isotope": "127I", "quadrupole_coupling_size_MHz": 19.0, "highest_NQR_line_MHz": 5.7}, "I2": {"Vzz_1e21_V_per_m2": 1.05, "asymmetry": 0.0, "Vzz_axis": "along c", "isotope": "127I", "quadrupole_coupling_size_MHz": 17.5, "highest_NQR_line_MHz": 5.26}, "I3": {"Vzz_1e21_V_per_m2": 1.05, "asymmetry": 0.0, "Vzz_axis": "along c", "isotope": "127I", "quadrupole_coupling_size_MHz": 17.5, "highest_NQR_line_MHz": 5.26}, "I4": {"Vzz_1e21_V_per_m2": 1.06, "asymmetry": 0.0, "Vzz_axis": "along c", "isotope": "127I", "quadrupole_coupling_size_MHz": 17.6, "highest_NQR_line_MHz": 5.27}, "I5": {"Vzz_1e21_V_per_m2": 1.14, "asymmetry": 0.0, "Vzz_axis": "along c", "isotope": "127I", "quadrupole_coupling_size_MHz": 18.9, "highest_NQR_line_MHz": 5.68}, "I6": {"Vzz_1e21_V_per_m2": 1.06, "asymmetry": 0.0, "Vzz_axis": "along c", "isotope": "127I", "quadrupole_coupling_size_MHz": 17.6, "highest_NQR_line_MHz": 5.27}, "I7": {"Vzz_1e21_V_per_m2": 1.04, "asymmetry": 0.0, "Vzz_axis": "along c", "isotope": "127I", "quadrupole_coupling_size_MHz": 17.4, "highest_NQR_line_MHz": 5.21}, "I8": {"Vzz_1e21_V_per_m2": 1.04, "asymmetry": 0.0, "Vzz_axis": "along c", "isotope": "127I", "quadrupole_coupling_size_MHz": 17.4, "highest_NQR_line_MHz": 5.21}, "I9": {"Vzz_1e21_V_per_m2": 1.23, "asymmetry": 0.0, "Vzz_axis": "along c", "isotope": "127I", "quadrupole_coupling_size_MHz": 20.4, "highest_NQR_line_MHz": 6.12}, "I10": {"Vzz_1e21_V_per_m2": 1.24, "asymmetry": 0.0, "Vzz_axis": "along c", "isotope": "127I", "quadrupole_coupling_size_MHz": 20.6, "highest_NQR_line_MHz": 6.18}}}, "ground_state": {"method": "r²SCAN+rVV10", "program": "dft", "energy_above_hull_meV_per_atom": 0, "magnetic_order": "none"}, "notes_on_the_results": {"notes": ["By Löwdin's projections, I1's p orbital along the axis of Vzz holds 1.76 electrons, and the two across it 1.75 each on average; I10's p orbital along the axis of Vzz holds 1.76 electrons, and the two across it 1.75 each on average; I9's p orbital along the axis of Vzz holds 1.76 electrons, and the two across it 1.75 each on average. These counts move charge from anions to cations, so they compare only between sites with like neighbours, and to about 0.03 electron. In our tests an imbalance of under 0.2 electron followed the gradient poorly.", "We haven't compared a gradient at Pb1, Pb2, Pb3, Pb4 and Pb5 with measurement, so the known error doesn't cover it."]}, "run_times": {"this_property": ["r²SCAN+rVV10 single point with electric field gradients (15 atoms, 144 k-points): 57 s on 16 vCPUs (Intel Xeon).", "r²SCAN+rVV10 single point (15 atoms, 144 k-points): 61 s on 16 vCPUs (Intel Xeon).", "Together these used 31 vCPU-minutes."]}}